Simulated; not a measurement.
{"formula": "VSb(SeO3)4", "space_group": "P2_1/c", "property": "electric field gradients and quadrupole couplings", "method": {"name": "r²SCAN", "program": "dft", "known_error": "In our tests on 74 crystals, none a known magnet or with a U, 83 quadrupole couplings lay typically 10% from the measured ones, but small ones can be far off, and in four salts with nearly degenerate d orbitals Fe's Mössbauer splittings were mostly 1.6 to 3 times too large."}, "notes": ["The gradients are for atoms at rest. Vzz is the tensor's principal value of largest size. A coupling is the size of eQVzz/h, for the isotope's tabulated quadrupole moment Q (Stone, IAEA, INDC(NDS)-0833, 2021). A site's number counts its element's sites in the structure's order.", "Spin–orbit coupling is left out, which can move the gradients at and beside Sb. In our tests it moved some heavy elements' by next to nothing, and Bi's in Bi₂Se₃ by over half.", "The gradients are those of the magnetic state, whose order, uneven filling of the orbitals or slight distortion can give a site a gradient or an asymmetry that the structure's symmetry forbids. Where it makes a site's atoms differ, the largest is given. An NQR line leaves out the hyperfine field of that order, which would split it.", "The remaining notes are on the crystal's structure and ground state.", "r²SCAN can choose the wrong magnetic order, or give one to a crystal that really has none."], "caution": "The crystal's structure or ground state is in some doubt; see the notes after the results.", "values": {"sites": {"V": {"Vzz_1e21_V_per_m2": 7.67, "asymmetry": 0.34, "isotope": "51V", "quadrupole_coupling_size_MHz": 9.65, "highest_NQR_line_MHz": 2.04}, "Sb": {"Vzz_1e21_V_per_m2": -5.07, "asymmetry": 0.3, "Vzz_axis": "towards a neighbouring O", "isotope": "121Sb", "quadrupole_coupling_size_MHz": 66.6, "highest_NQR_line_MHz": 19.6}, "Se1": {"Vzz_1e21_V_per_m2": -34.9, "asymmetry": 0.4}, "Se2": {"Vzz_1e21_V_per_m2": -35.7, "asymmetry": 0.21}, "O1": {"Vzz_1e21_V_per_m2": 14.2, "asymmetry": 0.09, "isotope": "17O", "quadrupole_coupling_size_MHz": 8.78, "highest_NQR_line_MHz": 2.63}, "O2": {"Vzz_1e21_V_per_m2": 14.1, "asymmetry": 0.1, "isotope": "17O", "quadrupole_coupling_size_MHz": 8.7, "highest_NQR_line_MHz": 2.61}, "O3": {"Vzz_1e21_V_per_m2": 14.5, "asymmetry": 0.04, "isotope": "17O", "quadrupole_coupling_size_MHz": 8.99, "highest_NQR_line_MHz": 2.7}, "O4": {"Vzz_1e21_V_per_m2": 14.0, "asymmetry": 0.66, "isotope": "17O", "quadrupole_coupling_size_MHz": 8.64, "highest_NQR_line_MHz": 2.42}, "O5": {"Vzz_1e21_V_per_m2": 14.5, "asymmetry": 0.56, "isotope": "17O", "quadrupole_coupling_size_MHz": 8.98, "highest_NQR_line_MHz": 2.55}, "O6": {"Vzz_1e21_V_per_m2": 14.4, "asymmetry": 0.6, "isotope": "17O", "quadrupole_coupling_size_MHz": 8.88, "highest_NQR_line_MHz": 2.51}}}, "structure": {"cell": {"a": 8.05, "b": 8.091, "c": 8.108, "beta": 90.73}, "sites": [["V", "2a", 0, 0, 0], ["Sb", "2d", 0.5, 0, 0.5], ["Se", "4e", 0.1607, 0.1708, 0.3296], ["Se", "4e", 0.3252, 0.6664, 0.3337], ["O", "4e", 0.0285, 0.0351, 0.2413], ["O", "4e", 0.0339, 0.2408, 0.9674], ["O", "4e", 0.2463, 0.5362, 0.4701], ["O", "4e", 0.2592, 0.0277, 0.4664], ["O", "4e", 0.4661, 0.5328, 0.2409], ["O", "4e", 0.4741, 0.7415, 0.9631]], "relaxed_in": "r²SCAN", "starting_structure": "a calculated one from the Alexandria database"}, "ground_state": {"method": "r²SCAN", "program": "dft", "energy_above_hull_meV_per_atom": 0, "magnetic_order": "ferromagnetic", "kind_of_order_is_decided_in_this_method": false}, "notes_on_the_results": {"notes": ["By Löwdin's projections, Sb's p orbital along the axis of Vzz holds 0.58 electrons, and the two across it 0.58 each on average. These counts move charge from anions to cations, so they compare only between sites with like neighbours, and to about 0.03 electron. In our tests an imbalance of under 0.2 electron followed the gradient poorly.", "The remaining notes are on the crystal's structure and ground state.", "The magnetic order is undecided, since the lowest states are too close to rank with confidence.", "Without a U, the gap in r²SCAN of a compound with moments on an open d shell can be several times too narrow."]}, "run_times": {"this_property": ["r²SCAN single point with electric field gradients (36 atoms, 96 k-points, spin-polarised): 81 s on 16 vCPUs (AMD EPYC).", "r²SCAN single point (36 atoms, 96 k-points, spin-polarised): 92 s on 16 vCPUs (AMD EPYC).", "Together these used 46 vCPU-minutes."]}}